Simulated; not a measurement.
{"formula": "Sc3Zr3RuTe2", "space_group": "P-62m", "property": "Mössbauer parameters", "of": {"nucleus": "99Ru"}, "method": {"name": "r²SCAN", "program": "dft", "known_error": "In our tests its isomer shifts missed 11 measured ones by 0.06 mm/s on average, of a range of 1.9."}, "notes": ["The parameters are for atoms at rest. Velocities are for the γ ray of 89.4 keV. The coupling is eQVzz, for the excited level's tabulated quadrupole moment Q of +231 mb (Stone, IAEA, INDC(NDS)-0833, 2021).", "The isomer shift is against Ru metal, from the density at the nucleus by a straight line that is fitted to the measured shifts of 11 sites. Four of those are complex ions, which we calculated in salts of our own choice. We haven't compared this nucleus's calculated couplings with measured ones.", "Spin–orbit coupling is left out, which can move the gradients at and beside Te. In our tests it moved some heavy elements' by next to nothing, and Bi's in Bi₂Se₃ by over half."], "structure": {"cell": {"a": 7.742, "c": 3.703}, "sites": [["Sc", "3f", 0.2394, 0, 0], ["Zr", "3g", 0.5982, 0, 0.5], ["Ru", "1b", 0, 0, 0.5], ["Te", "2c", "1/3", "2/3", 0]], "relaxed_in": "r²SCAN", "starting_structure": "a calculated one from the Open Quantum Materials Database"}, "values": {"sites": {"Ru": {"isomer_shift_mm_per_s": 0.25, "quadrupole_coupling_mm_per_s": 0.4, "Vzz_1e21_V_per_m2": 5.19, "asymmetry": 0, "Vzz_axis": "along c"}}}, "ground_state": {"method": "r²SCAN", "program": "dft", "energy_above_hull_meV_per_atom": 83, "magnetic_order": "none"}, "notes_on_the_results": {"notes": ["By Löwdin's projections, Ru's d orbitals hold 7.59 electrons, and dxy + dx²−y² − (dxz + dyz)/2 − dz² is −0.11, with z along the axis of Vzz. These counts move charge from anions to cations, so they compare only between sites with like neighbours, and to about 0.03 electron. A positive imbalance makes Vzz more positive, but uneven p orbitals, which aren't counted, often outweigh it."]}, "run_times": {"this_property": ["r²SCAN single point with electric field gradients (9 atoms, 2,662 k-points): 29 s on 16 vCPUs (Intel Xeon).", "r²SCAN single point with electric field gradients (9 atoms, 1,377 k-points): 89 s on 4 vCPUs (Intel Xeon).", "r²SCAN single point (9 atoms, 637 k-points): 60 s on 4 vCPUs (Intel Xeon).", "Together these used 18 vCPU-minutes."]}}